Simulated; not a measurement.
{"formula": "Be(NH3)2Cl2", "space_group": "P2_1/c", "property": "relaxed structure and formation energy", "method": {"name": "r²SCAN+rVV10", "program": "dft", "known_error": "On molecular and organic crystals with hydrogen in our tests, none with a Hubbard U, it put 14 formation energies 0.1 eV per atom below their measured enthalpies, and made volumes 5% too small, on average. Its competing phases and elements may have used any of our builds. Put on one zero, their energies agreed within 0.13 meV per atom in nine of ten, but about one magnetic run in fifty ended in another state."}, "notes": ["A learned potential took the relaxation's first steps, and DFT finished it. No distortion of lower symmetry was looked for, except any that an order of spins or orbitals brings, so the crystal may be unstable against one.", "The hull is built from a list of measured and predicted phases of these elements, in the same method. Most of those were relaxed by a learned potential and then loosely by DFT, which in a few left the potential's cell as it was.", "The formation energy leaves out zero-point energy, which matters with so much hydrogen, and in our tests those of compounds rich in N–H bonds lay 0.06 to 0.19 eV per atom below their measured enthalpies.", "The cohesive energy is relative to free atoms, and not to free molecules.", "A label such as N1 counts that element's sites, in the structure's order.", "The formation energy is relative to hcp Be, N₂ molecules, H₂ molecules and Cl₂ molecules.", "Our list of phases has no other structure of this formula, so none was compared.", "In a crystal of molecules, the gap in r²SCAN+rVV10 was typically 35 to 45% narrower than by G₀W₀ in our tests."], "structure": {"cell": {"a": 6.541, "b": 11.492, "c": 8.365, "beta": 129.09}, "sites": [["Be", "4e", 0.2335, 0.1326, 0.4575], ["N", "4e", 0.0408, 0.0404, 0.2514], ["N", "4e", 0.4606, 0.2032, 0.453], ["H", "4e", 0.06, 0.5851, 0.3842], ["H", "4e", 0.0976, 0.5001, 0.2474], ["H", "4e", 0.1427, 0.5228, 0.7426], ["H", "4e", 0.3829, 0.7326, 0.9041], ["H", "4e", 0.3844, 0.2266, 0.8571], ["H", "4e", 0.4619, 0.651, 0.0959], ["Cl", "4e", 0.0071, 0.7494, 0.5555], ["Cl", "4e", 0.4347, 0.0379, 0.7249]], "relaxed_in": "r²SCAN+rVV10", "before_relaxation": {"source": "a calculated one from the Open Quantum Materials Database", "space_group": "P2_1/c", "cell": {"a": 6.472, "b": 11.64, "c": 8.359, "beta": 128.88}, "sites": [["Be", "4e", 0.2255, 0.1367, 0.451], ["N", "4e", 0.0337, 0.0438, 0.2472], ["N", "4e", 0.4592, 0.2016, 0.4455], ["H", "4e", 0.0662, 0.5867, 0.3908], ["H", "4e", 0.1082, 0.5045, 0.2515], ["H", "4e", 0.1413, 0.5196, 0.7437], ["H", "4e", 0.3792, 0.7299, 0.9106], ["H", "4e", 0.387, 0.2288, 0.8482], ["H", "4e", 0.4663, 0.6463, 0.1036], ["Cl", "4e", 0.0156, 0.7445, 0.5674], ["Cl", "4e", 0.4243, 0.0435, 0.7187]]}}, "values": {"formation_energy_eV_per_atom": -0.902, "energy_above_hull_meV_per_atom": 0, "cohesive_energy_eV_per_atom": 3.64, "band_gap_eV": 5.97, "gap_is_direct": true, "least_direct_gap_eV": 5.97, "density_g_per_cm3": 1.55, "volume_Å3_per_atom": 11.09, "magnetic_order": "none", "dimensions_of_bonding": 0, "is_polar": false, "nearest_neighbours_Å": {"N–H": 1.02, "Be–N": 1.71, "Be–Cl": 2.03}, "neighbours": {"Be": "2 N at 1.71 and 1.72 Å (112° apart) and 2 Cl at 2.03 and 2.05 Å [BeN₂Cl₂ tetrahedron]", "N1 and N2": "3 H at 1.02 Å and 1 Be at 1.71 to 1.72 Å", "H1, H3 and H5": "1 N at 1.02 Å, facing 1 Cl at 2.52 to 2.61 Å (N–H···Cl 138 to 152°)", "H2, H4 and H6": "1 N at 1.02 Å, facing 1 Cl at 2.35 to 2.48 Å (N–H···Cl 151 to 165°)", "Cl1 and Cl2": "1 Be at 2.03 to 2.05 Å"}, "lowest_mixture_of_other_formulas": [{"formula": "Be(NH3)4Cl2", "space_group": "Pna2_1", "share_of_atoms": 0.864, "formation_energy_eV_per_atom": -0.731, "structure_is_from": "the Materials Project"}, {"formula": "BeCl2", "space_group": "I4_1/acd", "share_of_atoms": 0.136, "formation_energy_eV_per_atom": -1.707, "structure_is_from": "the Materials Project"}], "energy_above_that_mixture_meV_per_atom": -38}, "measured": ["Measured on BeCl2(NH3)2 (phase not stated): formation enthalpy -843.9 kJ/mol (298.15 K)."], "notes_on_the_results": {"notes": ["The strongest bonds, judged by their lengths, form separate BeN₂H₆Cl₂ groups, and the shortest contact between those is H–Cl at 2.35 Å. Between atoms other than H it is N–Cl at 3.35 Å.", "The relaxed crystal is itself among the listed phases, one from OQMD.", "No moments survive from a start with parallel spins.", "The band gap is direct, at Γ."]}, "run_times": {"relaxation_and_ground_state": ["The learned potential PET-MAD, first guess at the structure, which DFT may not use (44 atoms): 8 s on 4 vCPUs (AMD EPYC).", "r²SCAN+rVV10 single point (44 atoms, 18 k-points, spin-polarised): 10 s on 16 vCPUs (Intel Xeon).", "r²SCAN+rVV10 relaxation, 2 runs (44 atoms): 20 s (18 k-points, 8 steps) and 28 s (84 k-points, 2 steps) on 16 vCPUs (Intel Xeon).", "r²SCAN+rVV10 single point with band energies, 3 runs (44 atoms, 18 k-points): from 8 s (bands at 5 k-points) to 19 s (bands at 78 k-points) on 16 vCPUs (Intel Xeon), summing to 37 s.", "Together these used 26 vCPU-minutes."]}}